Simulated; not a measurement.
{"molecule": "TiOBr2", "what": "How dibromooxotitanium ionises, takes up an electron and breaks into ions, in the gas", "formula": "Br2OTi", "about": "Each species is calculated as one molecule in vacuum, in its lowest form found. Molecules are chosen to fill series, and some have never been made.", "series": ["The ions of MOBr2, in the gas", "The ions of Ti(O)X2, in the gas", "The ions of TiOBrₙ, in the gas", "Ions by the loss of O from MOBr2, in the gas", "Ions by the loss of O from Ti(O)X2, in the gas", "Ions by the loss of O from TiOBrₙ, in the gas", "Ions by the loss of Br from MOBr2, in the gas", "Ions by the loss of X from Ti(O)X2, in the gas"], "method": {"program": "PySCF 2.15.1, with density fitting. Our own code converges most of its orbitals, by direct minimisation, moves the atoms, and does some of its sums in a faster order.", "structures": "Relaxed in ωB97X-D3(BJ) and def2-TZVP (def2-SVP on C and H past 12 atoms), with core potentials beyond Kr, and with diffuse s and p functions for an anion. Differences of its forces gave the harmonic vibrations. Hirshfeld's charges and spins rest on spherical, spin-restricted Hartree–Fock atoms in their ground configurations, with fractional fillings.", "search": "A neutral's shapes, conformers and spins were searched with the learned potential OrbMol-v2, and then with DFT. Each ion was relaxed in its likely spins, first in def2-SVP, from the neutral's structure, from forms that the potential proposed and, with up to 8 atoms, from stretched and bent ones. It's the lowest form that any start reached, even if its bonds changed. Other isomers weren't searched for, and may lie lower.", "energies": "Differences of single points on those structures, with all electrons and scalar relativity (X2C), in x2c-TZVPPall with diffuse s, p and d functions (on H, x2c-TZVPall with a diffuse s). Each electronic state is the lowest found in ωB97X-D3(BJ), and the other methods start from it. Open shells are unrestricted, and so is a singlet where that was found to lower it. The main method is ωB97M-V, whose VV10 term is added after convergence, and B2GP-PLYP is a double hybrid. Each species has the spin that is lowest in ωB97M-V, unless all three other functionals put another lower. PBE0, and r²SCAN more so, tend to spread a hole or an extra electron too widely, which makes such ions too stable. An anion counts only if it holds its electron, in ωB97M-V and at its own structure, since the energy of one that doesn't depends on the basis.", "CCSD(T)": "On BHandHLYP's determinant of the same state, in x2c-QZVPPall with diffuse s to f functions (on H, x2c-TZVPPall with diffuse s and p). The empty orbitals are cut to the natural ones with fillings over about 10⁻⁴, and MP2 adds the rest. The valence is correlated, with the outer core of groups 1 to 12 and the filled d shell of groups 13 and 14. It isn't extrapolated to a complete basis.", "shared_terms": "Every method's value includes the same spin–orbit shift, from two-component X2C with Boettger's screening, in a split-valence basis, with 30% exact and 70% non-collinear Slater exchange, whose spin part is scaled where a transition metal's spin would otherwise change. In tests that scaling itself lowered a state by up to 0.14 eV (2% of an ionisation energy), and which states had it isn't recorded. The shift can also miss much of a degenerate level's lowering, which matters most in small radicals of heavy metals. Adiabatic values and thresholds are for 0 K, with the same unscaled zero-point energies. Vertical ones have none. An affinity is positive where the anion lies below the neutral.", "neutrals_whose_search_was_refined_in_PBE0-D3(BJ)_in_dft": ["TiBr2"]}, "checks_against_measurements": ["On 24 measured vertical ionisation energies of transition metals' compounds (d⁰ and d¹⁰ halides and oxides, metallocenes and two carbonyls), ωB97M-V is off by a mean of 0.22 eV (2.3%), which passes the limit of 5% that was set beforehand, as do its trends. It had no case like this one, so this counts as unchecked.", "On 23 measured adiabatic ionisation energies of transition metals' compounds (small oxides, carbonyls, Cp compounds and three monofluorides), ωB97M-V is off by a mean of 0.22 eV (2.9%), which passes the limit of 5% that was set beforehand, as do its trends. It had no case like this one, so this counts as unchecked.", "On 36 measured adiabatic electron affinities of transition metals' compounds (mostly oxides and carbonyls, with only two halides), ωB97M-V is off by a mean of 0.20 eV (9.8%), which passes the limit of 12% that was set beforehand, as do its trends. It had no case like this one, so this counts as unchecked.", "On 14 measured vertical detachment energies (two thirds of them of metal halides' closed-shell anions), ωB97M-V is off by a mean of 0.13 eV (2.7%), but that is too few to judge. It gave no value for 1 more. Its mean signed error is -2.0%, and its largest is 0.22 eV. Its differences between related molecules are 17% off, and 5 of the 5 that are clearly not zero have the right sign. The other methods' mean errors are PBE0-D3(BJ) 11.1% on 14, r²SCAN-D4 15.0% on 14, B2GP-PLYP-D3(BJ) 5.4% on 14, CCSD(T) 1.2% on 14.", "On 16 measured thresholds of dissociative ionisation (of halomethanes, three hydrides and three carbonyls), ωB97M-V is off by a mean of 0.25 eV (2.1%), which passes the limit of 3% that was set beforehand, as do its trends. It had no case like this one, so this counts as unchecked.", "Vertical affinities and the other thresholds have no check of their own."], "check_of_the_search": "120 of these molecules, of up to 25 atoms, were drawn at random and calculated again from other starts, with twice the search. Of 63 main-group ones, 59 kept their ionisation energies and adiabatic affinity within 0.05 eV (about 0.5% of an ionisation energy), and in 1 a value changed by over 0.2 eV or only one search found the ion. Of 57 with a transition metal, 54 kept their ionisation energies and adiabatic affinity within 0.05 eV (about 0.5% of an ionisation energy), and in none a value changed by over 0.2 eV or only one search found the ion.", "check_in_a_second_code": "Psi4 1.11 repeated ωB97M-V's single points for 56 small molecules drawn at random, from its own first guess and with no search for the electronic state. Of 99 adiabatic ionisation energies and affinities, 88 agree within 0.02 eV (about 0.2% of an ionisation energy, or 1% of an affinity), and 9 differ by over 0.1 eV. In 8 of those Psi4's total energies are the higher, as they would be if it stopped in a higher state. The median difference is 0.3 meV. ", "doubts": ["Some of these results are doubtful; see the notes after them."], "ionisation": {"vertical_ionisation_energy": {"eV": {"ωB97M-V": 10.99, "PBE0-D3(BJ)": 10.62, "r²SCAN-D4": 10.43, "B2GP-PLYP-D3(BJ)": 10.89, "CCSD(T)": 10.97}, "agreement": "They agree on its sign, and span 0.56 eV (5% of ωB97M-V's).", "of_which_eV": {"spin–orbit": -0.05}}, "adiabatic_ionisation_energy": {"eV": {"ωB97M-V": 10.3, "PBE0-D3(BJ)": 10.16, "r²SCAN-D4": 10.15, "B2GP-PLYP-D3(BJ)": 10.23, "CCSD(T)": 10.38}, "agreement": "They agree on its sign, and span 0.23 eV (2% of ωB97M-V's).", "of_which_eV": {"zero-point": 0.01, "spin–orbit": -0.02}}, "the_ion's_relaxation_from_the_neutral's_structure_in_ωB97M-V_eV": -0.72, "the_orbital_that_is_emptied_in_ωB97M-V": {"percent_on": {"Br 4p": 93, "O 2p": 7}, "rms_radius_Å": 2.3, "without_that_electron_it_is_a": "doublet"}}, "attachment": {"vertical_electron_affinity": {"eV": {"ωB97M-V": 2.48, "PBE0-D3(BJ)": 2.39, "r²SCAN-D4": 2.26, "B2GP-PLYP-D3(BJ)": 2.09, "CCSD(T)": 2.22}, "agreement": "They agree on its sign, and span 0.39 eV (16% of ωB97M-V's).", "of_which_eV": {"spin–orbit": 0.0}}, "adiabatic_electron_affinity": {"eV": {"ωB97M-V": 2.79, "PBE0-D3(BJ)": 2.65, "r²SCAN-D4": 2.53, "B2GP-PLYP-D3(BJ)": 2.41, "CCSD(T)": 2.53}, "agreement": "They agree on its sign, and span 0.38 eV (14% of ωB97M-V's).", "of_which_eV": {"zero-point": 0.02, "spin–orbit": 0.0}}, "anion's_vertical_detachment_energy": {"eV": {"ωB97M-V": 3.09, "PBE0-D3(BJ)": 2.94, "r²SCAN-D4": 2.74, "B2GP-PLYP-D3(BJ)": 2.56, "CCSD(T)": 2.71}, "agreement": "They agree on its sign, and span 0.53 eV (17% of ωB97M-V's).", "of_which_eV": {"spin–orbit": -0.01}}, "the_ion's_relaxation_from_the_neutral's_structure_in_ωB97M-V_eV": -0.29, "the_extra_electron's_orbital_in_the_relaxed_anion_in_ωB97M-V": {"percent_on": {"Ti 3d": 80, "Ti 4s": 13}, "rms_radius_Å": 1.3, "without_that_electron_it_is_a": "singlet"}}, "breaking": {"a_threshold_is": "The least energy that an electron has to bring, for two parts at rest in their lowest forms. An ion can appear later than that, since no barrier or rate of breaking is calculated, and attachment happens only at the molecule's resonances, which aren't calculated either. A negative threshold means that the step gives out energy. To break a bond into neutrals or an ion pair, an electron usually has to excite the molecule first, which can take several eV more than the energy given. Only the breaks that are listed were calculated, and another, such as one within a ligand or the loss of H2 or HX, may need less.", "breaks": [{"parts": [{"species": "TiBr2", "name": "titanium dibromide", "spins": {"TiBr2": "triplet", "TiBr2⁺": "doublet", "TiBr2⁻": "quartet"}, "in_ωB97M-V_eV": {"adiabatic ionisation energy": 8.11, "adiabatic electron affinity": 1.41}}, {"species": "O", "name": "oxygen atom", "spins": {"O": "triplet", "O⁺": "quartet", "O⁻": "doublet"}, "in_ωB97M-V_eV": {"adiabatic ionisation energy": 13.79, "adiabatic electron affinity": 1.47}}], "thresholds": [{"bond dissociation energy at 0 K": "TiOBr2 → TiBr2 + O", "eV": {"ωB97M-V": 6.22, "PBE0-D3(BJ)": 6.27, "r²SCAN-D4": 6.82, "B2GP-PLYP-D3(BJ)": 6.84, "CCSD(T)": 6.82}, "agreement": "They agree on its sign, and span 0.62 eV (10% of ωB97M-V's).", "of_which_eV": {"zero-point": -0.09, "spin–orbit": 0.0}}, {"dissociative ionisation": "e⁻ + TiOBr2 → TiBr2⁺ + O + 2 e⁻", "eV": {"ωB97M-V": 14.33, "PBE0-D3(BJ)": 14.24, "r²SCAN-D4": 14.63, "B2GP-PLYP-D3(BJ)": 14.81, "CCSD(T)": 14.82}, "agreement": "They agree on its sign, and span 0.58 eV (4% of ωB97M-V's).", "of_which_eV": {"zero-point": -0.08, "spin–orbit": -0.01}, "dissociation_energy_of_TiOBr2⁺_into_these_in_ωB97M-V_eV": 4.02}, {"dissociative ionisation": "e⁻ + TiOBr2 → TiBr2 + O⁺ + 2 e⁻", "eV": {"ωB97M-V": 20.0, "PBE0-D3(BJ)": 20.1, "r²SCAN-D4": 20.51, "B2GP-PLYP-D3(BJ)": 20.49, "CCSD(T)": 20.32}, "agreement": "They agree on its sign, and span 0.51 eV (3% of ωB97M-V's).", "of_which_eV": {"zero-point": -0.09, "spin–orbit": 0.0}, "dissociation_energy_of_TiOBr2⁺_into_these_in_ωB97M-V_eV": 9.7}, {"dissociative attachment": "e⁻ + TiOBr2 → TiBr2⁻ + O", "eV": {"ωB97M-V": 4.81, "PBE0-D3(BJ)": 4.78, "r²SCAN-D4": 5.29, "B2GP-PLYP-D3(BJ)": 5.49, "CCSD(T)": 5.51}, "agreement": "They agree on its sign, and span 0.73 eV (15% of ωB97M-V's).", "of_which_eV": {"zero-point": -0.1, "spin–orbit": 0.0}, "dissociation_energy_of_TiOBr2⁻_into_these_in_ωB97M-V_eV": 7.6}, {"dissociative attachment": "e⁻ + TiOBr2 → TiBr2 + O⁻", "eV": {"ωB97M-V": 4.75, "PBE0-D3(BJ)": 4.91, "r²SCAN-D4": 5.34, "B2GP-PLYP-D3(BJ)": 5.47, "CCSD(T)": 5.43}, "agreement": "They agree on its sign, and span 0.72 eV (15% of ωB97M-V's).", "of_which_eV": {"zero-point": -0.09, "spin–orbit": 0.0}, "dissociation_energy_of_TiOBr2⁻_into_these_in_ωB97M-V_eV": 7.54}, {"ion pair": "e⁻ + TiOBr2 → TiBr2⁺ + O⁻ + e⁻", "eV": {"ωB97M-V": 12.86, "PBE0-D3(BJ)": 12.88, "r²SCAN-D4": 13.14, "B2GP-PLYP-D3(BJ)": 13.43, "CCSD(T)": 13.43}, "agreement": "They agree on its sign, and span 0.57 eV (4% of ωB97M-V's).", "of_which_eV": {"zero-point": -0.08, "spin–orbit": -0.01}}]}, {"parts": [{"species": "TiOBr", "name": "bromooxotitanium", "spins": {"TiOBr": "doublet", "TiOBr⁺": "singlet", "TiOBr⁻": "triplet"}, "in_ωB97M-V_eV": {"adiabatic ionisation energy": 8.16, "adiabatic electron affinity": 1.47}}, {"species": "Br", "name": "bromine atom", "spins": {"Br": "doublet", "Br⁺": "triplet", "Br⁻": "singlet"}, "in_ωB97M-V_eV": {"adiabatic ionisation energy": 11.71, "adiabatic electron affinity": 3.23}}], "thresholds": [{"bond dissociation energy at 0 K": "TiOBr2 → TiOBr + Br", "eV": {"ωB97M-V": 3.6, "PBE0-D3(BJ)": 3.81, "r²SCAN-D4": 4.11, "B2GP-PLYP-D3(BJ)": 4.08, "CCSD(T)": 4.06}, "agreement": "They agree on its sign, and span 0.51 eV (14% of ωB97M-V's).", "of_which_eV": {"zero-point": -0.04, "spin–orbit": -0.15}}, {"dissociative ionisation": "e⁻ + TiOBr2 → TiOBr⁺ + Br + 2 e⁻", "eV": {"ωB97M-V": 11.76, "PBE0-D3(BJ)": 11.84, "r²SCAN-D4": 11.88, "B2GP-PLYP-D3(BJ)": 11.81, "CCSD(T)": 11.86}, "agreement": "They agree on its sign, and span 0.12 eV (1% of ωB97M-V's).", "of_which_eV": {"zero-point": -0.02, "spin–orbit": -0.15}, "dissociation_energy_of_TiOBr2⁺_into_these_in_ωB97M-V_eV": 1.46}, {"dissociative ionisation": "e⁻ + TiOBr2 → TiOBr + Br⁺ + 2 e⁻", "eV": {"ωB97M-V": 15.31, "PBE0-D3(BJ)": 15.56, "r²SCAN-D4": 15.92, "B2GP-PLYP-D3(BJ)": 15.75, "CCSD(T)": 15.73}, "agreement": "They agree on its sign, and span 0.61 eV (4% of ωB97M-V's).", "of_which_eV": {"zero-point": -0.04, "spin–orbit": -0.2}, "dissociation_energy_of_TiOBr2⁺_into_these_in_ωB97M-V_eV": 5.01}, {"dissociative attachment": "e⁻ + TiOBr2 → TiOBr⁻ + Br", "eV": {"ωB97M-V": 2.13, "PBE0-D3(BJ)": 2.22, "r²SCAN-D4": 2.44, "B2GP-PLYP-D3(BJ)": 2.59, "CCSD(T)": 2.47}, "agreement": "They agree on its sign, and span 0.46 eV (22% of ωB97M-V's).", "of_which_eV": {"zero-point": -0.05, "spin–orbit": -0.15}, "dissociation_energy_of_TiOBr2⁻_into_these_in_ωB97M-V_eV": 4.92}, {"dissociative attachment": "e⁻ + TiOBr2 → TiOBr + Br⁻", "eV": {"ωB97M-V": 0.37, "PBE0-D3(BJ)": 0.55, "r²SCAN-D4": 0.78, "B2GP-PLYP-D3(BJ)": 0.85, "CCSD(T)": 0.79}, "agreement": "They agree on its sign, and span 0.48 eV (130% of ωB97M-V's).", "of_which_eV": {"zero-point": -0.04, "spin–orbit": 0.01}, "dissociation_energy_of_TiOBr2⁻_into_these_in_ωB97M-V_eV": 3.16}, {"ion pair": "e⁻ + TiOBr2 → TiOBr⁺ + Br⁻ + e⁻", "eV": {"ωB97M-V": 8.53, "PBE0-D3(BJ)": 8.58, "r²SCAN-D4": 8.55, "B2GP-PLYP-D3(BJ)": 8.57, "CCSD(T)": 8.6}, "agreement": "They agree on its sign, and span 0.07 eV (1% of ωB97M-V's).", "of_which_eV": {"zero-point": -0.02, "spin–orbit": 0.0}}]}], "notes": ["In ωB97M-V the lowest dissociative ionisation here is e⁻ + TiOBr2 → TiOBr⁺ + Br + 2 e⁻, at 11.76 eV. It's the lowest in the other methods too.", "In ωB97M-V the lowest dissociative attachment here is e⁻ + TiOBr2 → TiOBr + Br⁻, at 0.37 eV. It's the lowest in the other methods too."]}, "structures": [{"species": "TiOBr2", "spin": "singlet", "starts_relaxed": {"by the learned potential": 16, "by DFT": 5}, "in_ωB97X-D3(BJ)": {"parts": [{"part": "Ti", "count": 1, "Hirshfeld_charge_e": 0.66}, {"part": "O", "count": 1, "distances_Å": {"Ti–O": 1.573}, "Hirshfeld_charge_e": -0.34}, {"part": "Br", "count": 2, "distances_Å": {"Ti–Br": 2.364}, "Hirshfeld_charge_e": -0.16}], "angles_degrees": {"Br–Ti–Br": [128], "Br–Ti–O": [116]}, "zero_point_energy_eV": 0.136, "harmonic_wavenumbers_cm⁻¹": "52 80 192 278 448 1141", "atoms_Å": "Ti 0.000 0.000 0.000; O -0.396 -0.047 -1.522; Br 1.751 1.486 0.558; Br -1.212 -1.446 1.425"}}, {"species": "TiOBr2⁺", "spin": "doublet", "⟨S²⟩_in_ωB97M-V": 0.76, "starts_relaxed": {"by the learned potential": 20, "by DFT": 8}, "in_ωB97X-D3(BJ)": {"parts": [{"part": "Ti", "count": 1, "Hirshfeld_charge_e": 0.9, "Hirshfeld_spin": 0.0}, {"part": "O", "count": 1, "distances_Å": {"Ti–O": 1.548}, "Hirshfeld_charge_e": -0.24, "Hirshfeld_spin": 0.0}, {"part": "Br", "count": 2, "distances_Å": {"Ti–Br": 2.409}, "Hirshfeld_charge_e": 0.17, "Hirshfeld_spin": 0.5}], "angles_degrees": {"Br–Ti–Br": [74], "Br–Ti–O": [112]}, "zero_point_energy_eV": 0.141, "harmonic_wavenumbers_cm⁻¹": "134 144 175 276 358 1189", "atoms_Å": "Ti 0.000 0.000 0.000; O 0.307 -0.724 -1.333; Br 2.008 0.456 1.250; Br -0.002 -1.528 1.863"}}, {"species": "TiOBr2⁻", "spin": "doublet", "⟨S²⟩_in_ωB97M-V": 0.75, "starts_relaxed": {"by the learned potential": 20, "by DFT": 8}, "in_ωB97X-D3(BJ)": {"parts": [{"part": "Ti", "count": 1, "Hirshfeld_charge_e": 0.27, "Hirshfeld_spin": 1.0}, {"part": "O", "count": 1, "distances_Å": {"Ti–O": 1.63}, "Hirshfeld_charge_e": -0.51, "Hirshfeld_spin": -0.03}, {"part": "Br", "count": 2, "distances_Å": {"Ti–Br": 2.5}, "Hirshfeld_charge_e": -0.38, "Hirshfeld_spin": 0.01}], "angles_degrees": {"Br–Ti–Br": [122], "Br–Ti–O": [119]}, "zero_point_energy_eV": 0.119, "harmonic_wavenumbers_cm⁻¹": "66 111 161 216 346 1024", "atoms_Å": "Ti 0.000 0.000 0.000; O -0.242 -0.195 -1.600; Br 1.692 1.667 0.779; Br -1.330 -1.378 1.607"}}], "notes_on_the_results": {"doubts": ["ωB97M-V is 0.70 eV from CCSD(T) for e⁻ + TiOBr2 → TiBr2⁻ + O (and over 0.35 eV for the anion's vertical detachment energy and 7 more thresholds), so the main value is unsure.", "CCSD(T) is unsure, since its triples move it by 1.19 eV for e⁻ + TiOBr2 → TiBr2 + O⁺ + 2 e⁻ (and over 0.6 eV for 4 more thresholds).", "The methods disagree on the spin of TiBr2⁻: the doublet is lower in ωB97M-V, by up to 0.08 eV. The relaxed TiBr2⁻ is taken as the quartet in every method.", "The methods disagree on the spin of TiBr2⁻: in CCSD(T) the doublet, at the neutral's structure, is 0.09 eV below the relaxed quartet that is given, in electronic energy."]}, "run_times": ["search over shapes, conformers and spins, with the learned potential OrbMol-v2, 2 runs (3 to 4 atoms): 12 to 14 s each on 4 vCPUs (AMD EPYC).", "ωB97X-D3(BJ) relaxations of a neutral species, with its vibrations, and its single points in four functionals and with spin–orbit coupling, and its ions at that structure, its Hartree–Fock orbitals and its dipole in small fields, in PySCF, 5 runs (1 to 4 atoms): 18 to 845 s each on 4 vCPUs (AMD EPYC).", "CCSD(T) in a quadruple-zeta basis, in PySCF, 12 runs (3 to 4 atoms): 57 to 1,021 s each on 8 vCPUs (AMD EPYC, Intel Xeon).", "search over the ions' shapes, conformers and spins, with the learned potential OrbMol-v2, 3 runs (3 to 4 atoms): 17 to 22 s each on 4 vCPUs (AMD EPYC, Intel Xeon).", "ωB97X-D3(BJ) relaxations of a cation, with its vibrations, and its single points in four functionals and with spin–orbit coupling, in PySCF, 5 runs (1 to 4 atoms): 7 to 887 s each on 4 vCPUs (AMD EPYC, Intel Xeon).", "ωB97X-D3(BJ) relaxations of an anion, with its vibrations, and its single points in four functionals and with spin–orbit coupling, in PySCF, 5 runs (1 to 4 atoms): 10 to 963 s each on 4 vCPUs (AMD EPYC, Intel Xeon).", "CCSD(T) in a quadruple-zeta basis, in PySCF, 6 runs (1 atoms): 5 to 16 s each on 4 vCPUs (AMD EPYC)."]}